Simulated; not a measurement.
{"formula": "WMoTe4", "space_group": "Cmm2", "property": "Seebeck coefficient against doping and temperature", "of": {"carriers": "holes"}, "method": {"name": "Boltzmann equation at a constant relaxation time, on HSE06's bands with spin–orbit coupling, as our own script fitted them to its levels and r²SCAN's", "program": "The DFT code and BoltzTraP2 26.3.1", "known_error": "In our tests on 16 doped crystals with gaps under 1 eV in r²SCAN, it missed 66 measured coefficients by 20 μV/K in the median, and nine in ten by under 70."}, "notes": ["BoltzTraP2 interpolated the bands from 441 k-points that symmetry leaves distinct, and misses further points near the edges by about 1 meV.", "Each mass is that of one parabolic band with as many holes and the same conductivity or Seebeck coefficient. Those are of the holes alone, and count the undoped crystal's own among them.", "While one sign of carrier conducts, the coefficient depends on how the relaxation time changes with energy, and not on its length. The second set of values has scattering in proportion to the density of states, which in doped crystals missed measurements by more, nearly always falling short, and sometimes had the wrong sign.", "The highest power factor is sought among the dopings of 10¹⁷ to 10²¹ per cm³ that give the coefficient the carriers' own sign, and leave the Fermi level within 0.5 eV of the gap.", "Doping only moves the Fermi level in the static crystal's bands, which is crude at 10²¹ per cm³. Phonon drag and polarons are left out, and whether the crystal can be so doped or so heated isn't calculated.", "The remaining notes are on the crystal's structure and ground state.", "Without spin–orbit coupling, a narrow gap in r²SCAN+rVV10 of a compound of Sb, Te, Hg or Tl can be too wide as well as too narrow.", "With spin–orbit coupling a gap in r²SCAN+rVV10 is usually too narrow, so it needn't be nearer the real one than the gap without."], "caution": "Some of these results are doubtful; see the notes after them.", "values": {"net_doping_per_cm3": [1e+18, 1e+19, 1e+20, 1e+21], "seebeck_coefficient_microvolt_per_K": {"300 K": [496, 300, 122, 37], "600 K": [585, 387, 198, 70], "900 K": [554, 447, 255, 105]}, "seebeck_coefficient_with_scattering_by_density_of_states_microvolt_per_K": {"300 K": [447, 253, 85, 1], "600 K": [530, 332, 142, 8], "900 K": [530, 381, 187, 27]}, "seebeck_coefficient_by_axis_microvolt_per_K": {"a": {"300 K": [500, 304, 124, 30], "600 K": [584, 386, 196, 61], "900 K": [568, 442, 250, 98]}, "b": {"300 K": [485, 287, 108, 89], "600 K": [647, 452, 283, 140], "900 K": [292, 540, 355, 163]}, "c": {"300 K": [494, 298, 121, 34], "600 K": [582, 385, 196, 65], "900 K": [572, 443, 251, 100]}}, "conductivity_over_relaxation_time_1e18_per_ohm_m_s": {"300 K": [0.044, 0.44, 4.0, 23], "600 K": [0.037, 0.37, 3.4, 22], "900 K": [0.033, 0.3, 2.8, 20]}, "conductivity_over_relaxation_time_by_axis_1e18_per_ohm_m_s": {"a": {"300 K": [0.057, 0.57, 5.3, 29], "600 K": [0.048, 0.48, 4.5, 26], "900 K": [0.042, 0.38, 3.6, 24]}, "b": {"300 K": [0.0034, 0.034, 0.27, 5.6], "600 K": [0.0032, 0.032, 0.32, 5.6], "900 K": [0.0055, 0.039, 0.4, 5.4]}, "c": {"300 K": [0.073, 0.72, 6.5, 36], "600 K": [0.059, 0.59, 5.5, 33], "900 K": [0.052, 0.47, 4.5, 30]}}, "undoped_seebeck_coefficient_microvolt_per_K": {"600 K": -140, "900 K": -116}, "undoped_seebeck_coefficient_with_scattering_by_density_of_states_microvolt_per_K": {"600 K": 53, "900 K": 118}, "undoped_seebeck_coefficient_by_axis_microvolt_per_K": {"a": {"600 K": 15, "900 K": -21}, "b": {"600 K": -960, "900 K": -647}, "c": {"600 K": 31, "900 K": -1}}, "undoped_conductivity_over_relaxation_time_1e18_per_ohm_m_s": {"600 K": 0.00025, "900 K": 0.015}, "undoped_conductivity_over_relaxation_time_by_axis_1e18_per_ohm_m_s": {"a": {"600 K": 0.00028, "900 K": 0.017}, "b": {"600 K": 0.00012, "900 K": 0.0075}, "c": {"600 K": 0.00034, "900 K": 0.021}}, "undoped_carriers_of_each_sign_per_cm3": {"600 K": 3000000000000000.0, "900 K": 2.3e+17}, "fermi_level_below_the_valence_band_top_eV": {"300 K": [-0.09, -0.03, 0.06, 0.26], "600 K": [-0.23, -0.11, 0.02, 0.25], "900 K": [-0.4, -0.23, -0.04, 0.22]}, "conductivity_mass_in_electron_masses": {"300 K": [0.63, 0.64, 0.7, 1.2], "600 K": [0.77, 0.77, 0.82, 1.3], "900 K": [0.94, 0.95, 0.99, 1.4]}, "seebeck_mass_in_electron_masses": {"300 K": [1.0, 1.0, 0.99, 1.2], "600 K": [1.0, 1.0, 1.0, 1.2], "900 K": [1.1, 1.1, 1.1, 1.3]}, "highest_power_factor_over_relaxation_time_1e10_W_per_m_K2_s": {"300 K": 6.3, "600 K": 14, "900 K": 24}, "doping_at_that_power_factor_per_cm3": {"300 K": 6e+19, "600 K": 2e+20, "900 K": 4e+20}, "seebeck_coefficient_at_that_power_factor_microvolt_per_K": {"300 K": 154, "600 K": 157, "900 K": 150}, "gap_of_these_bands_eV": 1.07}, "structure": {"cell": {"a": 3.553, "b": 14.522, "c": 6.121}, "sites": [["W", "2a", 0, 0, 0], ["Mo", "2b", 0, 0.5, 0.4983], ["Te", "4e", 0, 0.1238, 0.3332], ["Te", "4e", 0, 0.3766, 0.8327]], "relaxed_in": "r²SCAN+rVV10", "starting_structure": "a calculated one from the Open Quantum Materials Database"}, "ground_state": {"method": "r²SCAN+rVV10", "program": "dft", "energy_above_hull_meV_per_atom": 25, "magnetic_order": "none"}, "notes_on_the_results": {"notes": ["The bands are r²SCAN's, corrected by a fit to HSE06's own levels at 56 k-points. Near the edges the fit misses a point that is left out of it by about 9 meV, on average.", "The bands have a gap of 1.07 eV, against a gap of 0.86 eV in r²SCAN with spin–orbit coupling.", "Within 0.3 eV of their top, the valence bands have maxima at a point near k = (0.32, 0.95, 0) (2 valleys, in one spin–orbit branch) and at the zone-boundary point k = (0, 1, 0) (one valley, 0.17 eV lower). Here k is in the reciprocal axes of the conventional cell. Valleys with a barrier of under 15 meV between them count as one. Where the coupling parts the spins, a valley that is named for a point may lie beside it.", "The undoped crystal's own electrons and holes change the coefficient by 10 μV/K or more up to 10¹⁸ per cm³ at 900 K, and the second set's often at heavier doping and lower temperature too. Those values hang on the gap, and on giving electrons and holes the same relaxation time.", "The undoped values hang on the gap, and the coefficient above all on the assumption that electrons and holes have the same relaxation time. At 600 and 900 K the two sets disagree even in its sign, so the bands alone don't settle it. At 600 K they hold only for a perfect crystal, since a real one's defects can outnumber so few carriers. At 300 K the gap is too wide for the sums to give them.", "The values without an axis are for grains of all orientations side by side. It can conduct under 5% as well along b as it does at best, so the coefficient there is of little use, and a few carriers of the other sign can set it.", "The remaining notes are on the crystal's structure and ground state.", "Another structure of this formula, one from Alexandria in space group Cm, lies 16 meV per atom below the crystal."]}, "run_times": {"this_property": ["r²SCAN single point, 2 runs (6 atoms): 8 s (60 k-points) and 14 s (240 k-points) on 4 vCPUs (AMD EPYC).", "r²SCAN single point with band energies, 4 runs (6 atoms, 60 k-points): from 8 s (bands at 11 k-points) to 17 s (bands at 103 k-points) on 4 vCPUs (AMD EPYC), summing to 45 s.", "r²SCAN+SOC single point with band energies, 5 runs (6 atoms, 60 k-points): from 11 s (bands at 51 k-points) to 27 s (bands at 92 k-points) on 16 vCPUs, summing to 96 s.", "r²SCAN+SOC single point with band energies, 4 runs (6 atoms, 60 k-points): from 20 s (bands at 6 k-points) to 43 s (bands at 16 k-points) on 4 vCPUs (Intel Xeon), summing to 2.1 min.", "Gaussian-process model of a hybrid's correction to the bands, 4 runs: 2 to 4 s each on 4 vCPUs (AMD EPYC), summing to 12 s.", "HSE06+SOC single point with band energies, 3 runs (6 atoms, 36 k-points, light settings): from 54 s (bands at 13 k-points) to 4.2 min (bands at 18 k-points) on 16 vCPUs, summing to 7.3 min.", "BoltzTraP2, band interpolation and Boltzmann transport (6 atoms, 16 bands, 441 irreducible k-points): 29 s on 4 vCPUs (AMD EPYC).", "BoltzTraP2, band interpolation and search for valleys (6 atoms, 16 bands, 441 irreducible k-points): 20 s on 4 vCPUs (AMD EPYC).", "Together these used 2.7 vCPU-hours."]}}